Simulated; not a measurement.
{"formula": "K2TlLaI6", "space_group": "R3", "property": "Bader charges", "method": {"name": "r²SCAN+rVV10, with Bader's analysis of the density", "program": "our DFT code", "known_error": "In our tests on over 100 crystals, our DFT code's and VASP's mean charges of an element differed by 0.01 e in the median, and by about 0.3 e at most, in perchlorates, where our DFT code's match a calculation with all the electrons."}, "notes": ["A Bader charge is not an oxidation state: in a salt it's usually smaller, and in an alloy it also counts how the atoms share the space.", "Our own script averages the atoms' charges, and gives any maximum of the density on a bond between two like atoms of a non-metal or metalloid to those atoms.", "The values leave out spin–orbit coupling.", "The remaining notes are on the crystal's structure and ground state.", "Without spin–orbit coupling, the gap in r²SCAN+rVV10 of a halide of Tl or Pb is typically about 10% too narrow.", "With spin–orbit coupling a gap in r²SCAN+rVV10 is usually too narrow, so it needn't be nearer the real one than the gap without."], "values": {"mean_charges_e": {"K": 0.84, "Tl": 0.62, "La": 1.9, "I": -0.7}, "mean_basin_volumes_Å3": {"K": 23.2, "Tl": 33.6, "La": 23.2, "I": 57.6}}, "structure": {"cell": {"a": 8.652, "c": 22.034}, "sites": [["K", "3a", 0, 0, 0], ["K", "3a", 0, 0, 0.4852], ["Tl", "3a", 0, 0, 0.2008], ["La", "3a", 0, 0, 0.6908], ["I", "9b", 0.0062, 0.3829, 0.4352], ["I", "9b", 0.0476, 0.6733, 0.2682]], "relaxed_in": "r²SCAN+rVV10", "starting_structure": "a calculated one from the Alexandria database"}, "ground_state": {"method": "r²SCAN+rVV10", "program": "our DFT code", "energy_above_hull_meV_per_atom": 66, "magnetic_order": "none"}, "notes_on_the_results": {"notes": ["The basins leave out 6% of the cell, where the density is under 0.001 electrons per bohr³."]}, "run_times": {"this_property": ["Our DFT code, r²SCAN+rVV10 single point with Bader charges (10 atoms, 98 k-points): 1.8 min on 4 vCPUs (Intel Xeon)."]}}